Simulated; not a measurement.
{"formula": "CuCr2O4H", "space_group": "P-6m2", "property": "electric field gradients and quadrupole couplings", "method": {"name": "r²SCAN+U (U = 1 eV on Cr)", "program": "dft", "known_error": "In our tests on 74 crystals, none a known magnet or with a U, 83 quadrupole couplings lay typically 10% from the measured ones, but small ones can be far off, and in four salts with nearly degenerate d orbitals Fe's Mössbauer splittings were mostly 1.6 to 3 times too large."}, "notes": ["The gradients are for atoms at rest. Vzz is the tensor's principal value of largest size. A coupling is the size of eQVzz/h, for the isotope's tabulated quadrupole moment Q (Stone, IAEA, INDC(NDS)-0833, 2021). A site's number counts its element's sites in the structure's order.", "The gradients are those of the magnetic state, whose order, uneven filling of the orbitals or slight distortion can give a site a gradient or an asymmetry that the structure's symmetry forbids. Where it makes a site's atoms differ, the largest is given. An NQR line leaves out the hyperfine field of that order, which would split it.", "Our tests had no ²H. Where water or a CH₃, NH₃ or NH₄ group turns, a measured coupling is an average, and can be far smaller.", "The remaining notes are on the crystal's structure and ground state.", "r²SCAN binds monovalent Cu in oxides too weakly against divalent Cu and the metal, by about 0.1 eV for each Cu atom in our test against measurement. So it makes Cu₂O unstable against CuO and Cu, though the real one is stable.", "In our tests on oxides, the gap in r²SCAN with a U missed measured ones by 0.5 eV on average, and was about as often too wide as too narrow.", "r²SCAN+U can choose the wrong magnetic order, or give one to a crystal that really has none."], "caution": "The crystal's structure or ground state is in some doubt; see the notes after the results.", "structure": {"cell": {"a": 2.979, "c": 10.104}, "sites": [["Cu", "1a", 0, 0, 0], ["Cr", "2h", "1/3", "2/3", 0.2817], ["O", "2g", 0, 0, 0.1817], ["O", "2i", "2/3", "1/3", 0.3812], ["H", "1f", "2/3", "1/3", 0.5]], "relaxed_in": "r²SCAN+U (U = 1 eV on Cr)", "starting_structure": "a calculated one from the Open Quantum Materials Database"}, "values": {"sites": {"Cu": {"Vzz_1e21_V_per_m2": -8.03, "asymmetry": 0.0, "Vzz_axis": "along c (towards a neighbouring O)", "isotope": "63Cu", "quadrupole_coupling_size_MHz": 42.7, "highest_NQR_line_MHz": 21.4}, "Cr": {"Vzz_1e21_V_per_m2": 1.43, "asymmetry": 0.32, "isotope": "53Cr", "quadrupole_coupling_size_MHz": 5.17, "highest_NQR_line_MHz": 2.63}, "O1": {"Vzz_1e21_V_per_m2": 2.63, "asymmetry": 0.07, "isotope": "17O", "quadrupole_coupling_size_MHz": 1.63, "highest_NQR_line_MHz": 0.489}, "O2": {"Vzz_1e21_V_per_m2": 2.43, "asymmetry": 0.09, "isotope": "17O", "quadrupole_coupling_size_MHz": 1.5, "highest_NQR_line_MHz": 0.45}, "H": {"Vzz_1e21_V_per_m2": 0.44, "asymmetry": 0.01, "isotope": "2H", "quadrupole_coupling_size_MHz": 0.031, "highest_NQR_line_MHz": 0.023}}}, "ground_state": {"method": "r²SCAN+U", "program": "dft", "energy_above_hull_meV_per_atom": 8, "magnetic_order": "antiferromagnetic"}, "notes_on_the_results": {"notes": ["By Löwdin's projections, Cu's d orbitals hold 9.65 electrons, and dxy + dx²−y² − (dxz + dyz)/2 − dz² is +0.30, with z along the axis of Vzz. These counts move charge from anions to cations, so they compare only between sites with like neighbours, and to about 0.03 electron. A positive imbalance makes Vzz more positive, but uneven p orbitals, which aren't counted, often outweigh it.", "The remaining notes are on the crystal's structure and ground state.", "In its magnetic order, a distortion strains the crystal by up to 0.5% and shifts atoms by up to 0.01 Å, which is averaged out in the structure that is given."]}, "run_times": {"this_property": ["r²SCAN+U single point with electric field gradients (16 atoms, 384 k-points, spin-polarised): 36 s on 16 vCPUs (Intel Xeon).", "r²SCAN+U single point (16 atoms, 384 k-points, spin-polarised): 36 s on 16 vCPUs (Intel Xeon).", "Together these used 19 vCPU-minutes."]}}